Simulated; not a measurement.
{"formula": "CuSeF6", "space_group": "P-1", "property": "lattice thermal conductivity", "of": {"temperature_K": 300}, "method": {"name": "harmonic phonons by finite displacements in r²SCAN", "program": "Our DFT code for the forces and phonopy 4.13 for the interpolation, with our own scripts for the force constants and sums", "known_error": "In our tests of r²SCAN, 11 of 136 crystals with a measured structure had an imaginary mode, and in 7 crystals whose lowest mode was at 20i to 73i cm⁻¹, VASP's lay within 9 cm⁻¹ of it."}, "notes": ["Wavevectors q are in the reciprocal axes of the conventional cell.", "The remaining notes are on the crystal's structure and ground state.", "r²SCAN can choose the wrong magnetic order, or give one to a crystal that really has none."], "caution": "Some of these results are doubtful; see the notes after them.", "values": {"conductivity_W_per_m_K": null}, "structure": {"cell": {"a": 4.995, "b": 5.083, "c": 5.375, "alpha": 62.97, "beta": 89.66, "gamma": 61.83}, "sites": [["Cu", "1a", 0, 0, 0], ["Se", "1f", 0.5, 0, 0.5], ["F", "2i", 0.1253, 0.1264, 0.247], ["F", "2i", 0.2441, 0.1363, 0.7476], ["F", "2i", 0.408, 0.4597, 0.2684]], "relaxed_in": "r²SCAN", "starting_structure": "a calculated one from the Alexandria database"}, "ground_state": {"method": "r²SCAN", "program": "our DFT code", "energy_above_hull_meV_per_atom": 142, "magnetic_order": "antiferromagnetic"}, "notes_on_the_results": {"notes": ["No conductivity was calculated, since the Boltzmann equation needs every phonon to be real.", "There are imaginary modes at 6 of the 8 wavevectors that were calculated. The lowest calculated mode is 337i cm⁻¹ at q = (0, 1/2, 1/2). It has 98% of its kinetic energy on F. F moves furthest. So the crystal, as calculated, would distort at 0 K.", "In a magnet with a gap, an imaginary mode of over half the spectrum's highest frequency may mean that the electrons' calculated state is itself unstable, or nearly so, to another order of charges or orbitals. Its size may then be far off, and it needn't show that the real crystal distorts.", "The remaining notes are on the crystal's structure and ground state.", "The crystal's relaxation began in space group R-3 with 8 atoms in the primitive cell, and didn't keep that symmetry.", "Without a U, the gap in r²SCAN of a compound with moments on an open d shell can be several times too narrow."]}, "run_times": {"this_property": ["Our DFT code, r²SCAN single point, 124 runs (spin-polarised): from 36 s (16 atoms, 320 k-points) to 4.3 min (32 atoms, 160 k-points) on 16 vCPUs, summing to 4.3 h.", "Our DFT code, PBEsol+U single point, 4 runs (16 atoms, spin-polarised): from 12 s (24 k-points, light settings) to 24 s (60 k-points) on 4 vCPUs (Intel Xeon), summing to 68 s.", "Our DFT code, PBEsol+U single point (16 atoms, 196 k-points, spin-polarised): 32 s on 16 vCPUs (Intel Xeon).", "Our DFT code, PBEsol+U search for the lowest filling of the orbitals, 2 runs (16 atoms, 18 k-points, spin-polarised, light settings): 11 to 52 s each on 4 vCPUs (Intel Xeon).", "Our DFT code, PBEsol+U relaxation (16 atoms, 60 k-points, spin-polarised, 7 steps): 14 s on 16 vCPUs (Intel Xeon).", "Our DFT code, PBEsol+U single point with band energies, 3 runs (16 atoms, 196 k-points, spin-polarised): from 14 s (bands at 15 k-points) to 26 s (bands at 29 k-points) on 16 vCPUs (Intel Xeon), summing to 60 s.", "Our DFT code, PBEsol+U DFPT permittivity and Born charges with their ground state (16 atoms, 72 k-points, further k-points of its own for the field's response, spin-polarised): 60 s on 16 vCPUs (Intel Xeon).", "phonopy, phonon spectrum and thermal properties from given force constants (8 atoms): 4 s on 4 vCPUs (AMD EPYC).", "phonopy, phonon density of states from given force constants (8 atoms): 3 s on 4 vCPUs (AMD EPYC).", "Together these used 70 vCPU-hours."]}}